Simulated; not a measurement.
{"formula": "NiTe2", "space_group": "Pa-3", "property": "orbital make-up of the electronic states", "method": {"name": "r²SCAN, with Löwdin's projections of the states", "program": "our DFT code", "known_error": "In our tests on 61 crystals, our DFT code and VASP agreed within 0.05 eV on a centre and 1 point on a share nine times in ten, but another choice of orbitals often changes a share by 10 to 60% of itself, and typically moves a centre by 0.1 eV, or by 0.3 for an early metal's d and 0.7 for a metal's p."}, "notes": ["Our DFT code projects the states on free atoms' orbitals, made orthogonal by Löwdin's method, and our own script averages over energy, so counts and shares are approximate.", "A shell's centre is the mean energy of the middle 80% of its filled states, over all its element's atoms, and its marks are the means around their 10% and 90% points. Its count includes its share of the bonds, so a formally empty shell has one too.", "Energies are from the Fermi level, and states are counted down to −12 eV, or −17 for Te 5s and Te 5p. A shell may have gaps between its marks, so its centre is a mean and needn't be a level. Weight in a distant band can pull a mark far out, and the centre too.", "Densities of states are of both spins, and are converged to about 5%, except beside narrow peaks and in dips. Those at the Fermi level are averaged over about 0.1 eV, so beside a steep edge they take in its tail.", "The rest of the states lies in shells that aren't named, such as most elements' outer s, or in no orbital, as between the atoms. Most metals' empty p shells aren't projected on, so their neighbours' counts and shares take in part of that weight.", "These states are calculated without spin–orbit coupling, which would split Te 5p.", "The remaining notes are on the crystal's structure and ground state.", "A real form can lie above another if it is made at high pressure or temperature. DFT can also misrank two forms, as r²SCAN puts rutile above anatase, and hcp Co above bcc."], "caution": "The crystal's structure or ground state is in some doubt; see the notes after the results.", "structure": {"cell": {"a": 6.47}, "sites": [["Ni", "4a", 0, 0, 0], ["Te", "8c", 0.3726, 0.3726, 0.3726]], "relaxed_in": "r²SCAN", "starting_structure": "a calculated one from the Materials Project"}, "values": {"filled_shells": {"Ni 3d": {"electrons_per_atom": 8.8, "centre_eV": -2.55, "lower_mark_eV": -4.1, "upper_mark_eV": -1.4}, "Te 5s": {"electrons_per_atom": 1.9, "centre_eV": -12.03, "lower_mark_eV": -13.6, "upper_mark_eV": -7.7}, "Te 5p": {"electrons_per_atom": 4.2, "centre_eV": -3.88, "lower_mark_eV": -6.6, "upper_mark_eV": -1.2}}, "states_at_the_fermi_level_per_eV_per_atom": 0.16, "mean_states_per_eV_per_atom_in_ranges_from_the_fermi_level": {"−1.5 to 0 eV": 0.44, "−0.3 to 0 eV": 0.23, "0 to 0.3 eV": 0.4, "0 to 1.5 eV": 0.67}, "shares_at_the_fermi_level_percent": {"Te 5p": 50, "Ni 3d": 42, "Te 5s": 3, "the rest": 4}, "states_at_the_fermi_level_per_eV_per_atom_of_its_element": {"Ni 3d": 0.2, "Te 5s": 0.008, "Te 5p": 0.12}}, "ground_state": {"method": "r²SCAN", "program": "our DFT code", "energy_above_hull_meV_per_atom": 63, "magnetic_order": "antiferromagnetic"}, "notes_on_the_results": {"notes": ["Within 1.5 eV of the Fermi level the density of states, per eV and atom and averaged over about 0.1 eV, is highest (0.93) at +1.20 eV. Within 1.5 eV of the Fermi level it is lowest (0.092) at the lower end of that range.", "The remaining notes are on the crystal's structure and ground state.", "The crystal lies 63 meV per atom above another structure of this formula, a measured one (COD 1539163) in space group P-3m1.", "Only some starts reach its moments, and DFT often gives such a metal moments that the real one lacks, so this one's may not be real.", "In its magnetic order, a distortion strains the crystal by up to 0.5%, which is averaged out in the structure that is given."]}, "run_times": {"this_property": ["Our DFT code, r²SCAN single point with density of states (12 atoms, 6×6×6 k-mesh, 10×10×10 k-mesh for the density of states, spin-polarised): 2.4 min on 16 vCPUs (AMD EPYC)."]}}